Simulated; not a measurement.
{"formula": "RbLiCu2(SO4)2(OH)·H2O", "space_group": "Cm", "property": "relaxed structure and formation energy", "method": {"name": "r²SCAN", "program": "dft", "known_error": "On oxides and halides in our tests, it missed measured formation enthalpies by 0.07 eV per atom and volumes by 1% on average. Its competing phases and elements may have used any of our builds. Put on one zero, their energies agreed within 0.13 meV per atom in nine of ten, but about one magnetic run in fifty ended in another state."}, "notes": ["A learned potential took the relaxation's first steps, and DFT finished it. No distortion of lower symmetry was looked for, except any that an order of spins or orbitals brings, so the crystal may be unstable against one.", "The hull is built from a list of measured and predicted phases of these elements, in the same method. Most of those were relaxed by a learned potential and then loosely by DFT, which in a few left the potential's cell as it was.", "In our tests the cohesive energies of 22 transition metals missed by 0.4 eV per atom on average, and a compound carries its elements' errors in proportion.", "A label such as H1 counts that element's sites, in the structure's order.", "r²SCAN binds monovalent Cu in oxides too weakly against divalent Cu and the metal, by about 0.1 eV for each Cu atom in our test against measurement. So it makes Cu₂O unstable against CuO and Cu, though the real one is stable.", "r²SCAN can choose the wrong magnetic order, or give one to a crystal that really has none."], "caution": "Some of these results are doubtful; see the notes after them.", "structure": {"cell": {"a": 9.704, "b": 6.274, "c": 7.657, "beta": 105.92}, "sites": [["Rb", "2a", -0.0042, 0, -0.0044], ["Li", "2a", 0.3309, 0, 0.7733], ["Cu", "4b", 0.1847, 0.2541, 0.4508], ["H", "2a", 0.0779, 0, 0.6272], ["H", "2a", 0.7091, 0, 0.1783], ["H", "2a", 0.8547, 0, 0.3269], ["S", "2a", 0.3808, 0, 0.2097], ["S", "2a", 0.5869, 0, 0.7658], ["O", "2a", 0.1603, 0, 0.5801], ["O", "2a", 0.2619, 0, 0.302], ["O", "2a", 0.3158, 0, 0.0117], ["O", "2a", 0.6793, 0, 0.6349], ["O", "2a", 0.6837, 0, 0.9511], ["O", "2a", 0.7521, 0, 0.3121], ["O", "4b", -0.0072, 0.3104, 0.7326], ["O", "4b", 0.4682, 0.1944, 0.265]], "relaxed_in": "r²SCAN", "before_relaxation": {"source": "a calculated one from the Alexandria database", "space_group": "Cm", "cell": {"a": 9.966, "b": 6.362, "c": 7.71, "beta": 105.18}, "sites": [["Rb", "2a", 0, 0, 0], ["Li", "2a", 0.337, 0, 0.7731], ["Cu", "4b", 0.1831, 0.2531, 0.447], ["H", "2a", 0.0856, 0, 0.632], ["H", "2a", 0.7082, 0, 0.1693], ["H", "2a", 0.8479, 0, 0.3223], ["S", "2a", 0.3803, 0, 0.2097], ["S", "2a", 0.5924, 0, 0.769], ["O", "2a", 0.1657, 0, 0.5816], ["O", "2a", 0.2624, 0, 0.3028], ["O", "2a", 0.3172, 0, 0.013], ["O", "2a", 0.6766, 0, 0.6288], ["O", "2a", 0.6932, 0, 0.9486], ["O", "2a", 0.7467, 0, 0.3045], ["O", "4b", 0.0009, 0.3115, 0.7425], ["O", "4b", 0.465, 0.1934, 0.2649]]}}, "values": {"formation_energy_eV_per_atom": -1.387, "energy_above_hull_meV_per_atom": 57, "cohesive_energy_eV_per_atom": 4.09, "band_gap_eV": 0.25, "gap_is_direct": false, "least_direct_gap_eV": 0.31, "density_g_per_cm3": 3.31, "volume_Å3_per_atom": 11.8, "magnetic_order": "ferromagnetic", "kind_of_order_is_decided_in_this_method": false, "net_moment_μB_per_formula_unit": 1.0, "dimensions_of_bonding": 3, "is_polar": true, "nearest_neighbours_Å": {"H–O": 0.96, "S–O": 1.47, "Li–O": 1.87, "Cu–O": 1.93, "Rb–O": 2.8}, "neighbours": {"Rb": "7 O at 2.80 to 3.07 Å [3 more O at 3.52 to 3.61 Å]", "Li": "4 O (1 at 1.87, 1 at 1.89 and 2 at 2.06 Å) [LiO₄, with angles of 70, 114, 115 and 118°]", "Cu": "5 O at 1.93 to 2.21 Å [distorted CuO₅ square pyramid]", "H1 and H3": "1 O at 0.96 to 0.97 Å, facing 2 O at 2.32 to 2.34 Å (O–H···O 120 to 122°)", "H2": "1 O at 0.99 Å, facing 1 O at 1.69 Å (O–H···O 164°)", "S1 and S2": "4 O at 1.47 to 1.52 Å", "O1": "1 H at 0.96 Å, 1 Li at 1.89 Å and 2 Cu at 1.93 Å", "O2": "1 S at 1.51 Å, 2 Cu at 2.21 Å and 1 Rb at 2.97 Å", "O3 and O7": "1 S at 1.47 to 1.48 Å, 1 Li at 1.87 to 2.06 Å and 1 Rb at 2.80 to 3.07 Å", "O4": "1 S at 1.52 Å and 2 Cu at 2.10 Å", "O5": "1 S at 1.47 Å and 1 Rb at 2.95 Å", "O6": "2 H at 0.97 and 0.99 Å (104° apart) and 2 Cu at 2.08 Å (Cu–O–Cu 96°)", "O8": "1 S at 1.48 Å, 1 Cu at 2.21 Å (S–O–Cu 132°) and 1 Rb at 2.88 Å"}, "shortest_distances_of_other_pairs_Å": {"Li–Cu": 2.95, "Cu–Cu": 3.08, "Rb–Li": 3.72, "Rb–Cu": 3.81}, "lowest_mixture_of_other_formulas": [{"formula": "RbCu2(SO4)2(OH)·H2O", "space_group": "Cm", "share_of_atoms": 0.568, "formation_energy_eV_per_atom": -1.337, "structure_is_from": "the Materials Project"}, {"formula": "Rb2Cu(SO4)2·6H2O", "space_group": "P2_1/c", "share_of_atoms": 0.163, "formation_energy_eV_per_atom": -1.321, "structure_is_from": "the Materials Project"}, {"formula": "Li2SO4", "space_group": "P2_1/c", "share_of_atoms": 0.147, "formation_energy_eV_per_atom": -2.043, "structure_is_from": "the Materials Project"}, {"formula": "RbLiSO4", "space_group": "P2_1/c", "share_of_atoms": 0.074, "formation_energy_eV_per_atom": -2.051, "structure_is_from": "the Materials Project"}, {"formula": "Cu", "share_of_atoms": 0.026}, {"formula": "CuO", "space_group": "C2/c", "share_of_atoms": 0.021, "formation_energy_eV_per_atom": -0.771, "structure_is_from": "the Materials Project"}], "energy_above_that_mixture_meV_per_atom": 57}, "notes_on_the_results": {"notes": ["Through its 4 O, Li shares an edge with 1 S, and corners with 2 Cu and 1 S. Through its 5 O, Cu shares edges with 2 Cu, and corners with 1 Li and 3 S. Through its 4 O, S1 shares corners with 1 Li and 4 Cu. Through its 4 O, S2 shares an edge with 1 Li, and corners with 2 Cu. That count leaves out Rb.", "The formation energy is relative to bcc Rb, bcc Li, fcc Cu, H₂ molecules, orthorhombic S₈ and O₂ molecules.", "Another structure of this formula, one from the Materials Project in space group P1, lies 13 meV per atom below the crystal. That structure has a formation energy of −1.400 eV per atom and 11.8 Å³ per atom, and is listed with 19 atoms in its primitive cell. On its own mesh of k-points, that structure's gap is 0.5 eV in r²SCAN (a full calculation may find another magnetic order, and a gap that differs by about 1 eV).", "The magnetic order is undecided, since the lowest states are too close to rank with confidence.", "The band gap is indirect, from the zone-boundary point k = (1, 0, 0) to a point near k = (0.03, 0.44, −0.49). Both edges of the gap belong to the minority spin. The least direct gap within one spin lies at a point near k = (0.01, 0.46, −0.48). Here k is in the reciprocal axes of the conventional cell.", "Without a U, the gap in r²SCAN of a compound with moments on an open d shell can be several times too narrow."]}, "run_times": {"relaxation_and_ground_state": ["The learned potential PET-MAD, first guess at the structure, which DFT may not use (19 atoms): 17 s on 4 vCPUs (Intel Xeon).", "r²SCAN single point, 2 runs (19 atoms): 19 s (72 k-points, light settings) and 27 s (48 k-points, spin-polarised) on 4 vCPUs (Intel Xeon).", "r²SCAN single point, 19 runs (spin-polarised): from 8 s (19 atoms, 72 k-points, light settings) to 88 s (38 atoms, 96 k-points) on 16 vCPUs (Intel Xeon), summing to 6.9 min.", "r²SCAN relaxation (19 atoms, 84 k-points, spin-polarised, 8 steps): 28 s on 16 vCPUs (Intel Xeon).", "r²SCAN single point with band energies, 2 runs (19 atoms, 192 k-points, spin-polarised): 29 s (bands at 43 k-points) and 60 s (bands at 173 k-points) on 16 vCPUs (Intel Xeon).", "Together these used 2.4 vCPU-hours."]}}